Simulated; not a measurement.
{"formula": "V2Zn", "space_group": "P2_1/m", "property": "relaxed structure and formation energy", "method": {"name": "r²SCAN", "program": "dft", "known_error": "On magnetic metals in our tests, it missed measured formation enthalpies by 0.08 eV per atom and volumes by 2% on average. Its competing phases and elements may have used any of our builds. Put on one zero, their energies agreed within 0.13 meV per atom in nine of ten, but about one magnetic run in fifty ended in another state."}, "notes": ["A learned potential took the relaxation's first steps, and DFT finished it. No distortion of lower symmetry was looked for, except any that an order of spins or orbitals brings, so the crystal may be unstable against one.", "The hull is built from a list of measured and predicted phases of these elements, in the same method. Most of those were relaxed by a learned potential and then loosely by DFT, which in a few left the potential's cell as it was.", "In our tests the cohesive energies of 22 transition metals missed by 0.4 eV per atom on average, and a compound carries its elements' errors in proportion.", "The states at the Fermi level are averaged over about 0.1 eV.", "A label such as V1 counts that element's sites, in the structure's order.", "The formation energy is relative to bcc V and hcp Zn.", "A non-collinear magnetic order, of which none was calculated, may be lower.", "r²SCAN can give a metal moments that are too large, or that the real one lacks, and can choose the wrong order.", "r²SCAN's large moments on V made several metals' volumes over 5% too large in our tests."], "structure": {"cell": {"a": 2.666, "b": 4.214, "c": 7.403, "beta": 91.89}, "sites": [["V", "2e", 0.0007, 0.25, 0.2522], ["V", "2e", 0.6654, 0.25, 0.5709], ["Zn", "2e", 0.4545, 0.25, 0.9108]], "relaxed_in": "r²SCAN", "before_relaxation": {"source": "a calculated one from the Alexandria database", "space_group": "P2_1/m", "cell": {"a": 2.618, "b": 4.322, "c": 7.311, "beta": 94.17}, "sites": [["V", "2e", 0.0012, 0.25, 0.2534], ["V", "2e", 0.6859, 0.25, 0.5697], ["Zn", "2e", 0.431, 0.25, 0.9076]]}}, "values": {"formation_energy_eV_per_atom": -0.043, "energy_above_hull_meV_per_atom": 21, "cohesive_energy_eV_per_atom": 3.65, "band_gap_eV": 0.0, "states_at_fermi_level_per_eV_per_atom": 0.73, "unenhanced_sommerfeld_coefficient_mJ_per_K2_per_mol_of_atoms": 1.72, "density_g_per_cm3": 6.68, "volume_Å3_per_atom": 13.85, "magnetic_order": "ferrimagnetic", "kind_of_order_is_decided_in_this_method": true, "net_moment_μB_per_formula_unit": 1.24, "dimensions_of_bonding": 3, "is_polar": false, "nearest_neighbours_Å": {"Zn–Zn": 2.49, "V–V": 2.5}, "neighbours": {"V1": "8 V at 2.55 to 3.08 Å and 6 Zn at 2.70 to 2.87 Å", "V2": "12 V at 2.50 to 3.08 Å and 1 Zn at 2.60 Å", "Zn": "4 Zn (2 at 2.49 and 2 at 2.67 Å) and 7 V at 2.60 to 2.87 Å"}, "lowest_mixture_of_other_formulas": [{"formula": "VZn2", "space_group": "I4/mmm", "share_of_atoms": 0.5, "formation_energy_eV_per_atom": -0.12, "structure_is_from": "Alexandria"}, {"formula": "V", "share_of_atoms": 0.5}], "energy_above_that_mixture_meV_per_atom": 17}, "notes_on_the_results": {"notes": ["The crystal lies 21 meV per atom above another structure of this formula, one from Alexandria in space group Fmmm. That structure has a formation energy of −0.064 eV per atom and 13.4 Å³ per atom, and is listed with 3 atoms in its primitive cell. On its own mesh of k-points, that structure's gap is zero in r²SCAN."]}, "run_times": {"relaxation_and_ground_state": ["The learned potential PET-OMat, first guess at the structure, which DFT may not use (6 atoms): 10 s on 4 vCPUs (AMD EPYC).", "r²SCAN single point, 10 runs: from 8 s (6 atoms, 528 k-points, light settings) to 34 s (6 atoms, 528 k-points, spin-polarised, light settings) on 4 vCPUs, summing to 3.3 min.", "r²SCAN single point, 27 runs (spin-polarised): from 7 s (12 atoms, 264 k-points, light settings) to 33 s (12 atoms, 600 k-points) on 16 vCPUs (AMD EPYC), summing to 6.6 min.", "r²SCAN relaxation, 8 runs (spin-polarised): from 20 s (12 atoms, 220 k-points, 8 steps) to 40 s (12 atoms, 240 k-points, 10 steps) on 16 vCPUs (AMD EPYC), summing to 3.8 min.", "r²SCAN single point (6 atoms, 528 k-points, spin-polarised, light settings): 2.7 min on 4 vCPUs (Intel Xeon).", "r²SCAN single point with band energies (6 atoms, 1,200 k-points, bands at 684 k-points, spin-polarised): 22 s on 16 vCPUs (AMD EPYC).", "Together these used 3.3 vCPU-hours."]}}